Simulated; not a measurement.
{"formula": "YNi3Ga2", "space_group": "P6/mmm", "property": "phonon-limited electrical resistivity", "method": {"name": "Harmonic phonons and their coupling to the electrons by linear response in r²SCAN, without spin–orbit coupling, and then the Boltzmann equation, whose result our own script scales to the converged plasma energy", "program": "dft", "known_error": "In our tests it gave 0.35 to 1.6 times the measured resistivities of 37 compounds, and typically 0.85 times."}, "notes": ["The mesh of phonons stands for a supercell 12 Å wide. The electrons' smearing of 0.4 eV, with which the phonons were calculated, can hide a weak charge-density wave. For the sums over the Fermi surface, the phonons and their coupling were interpolated onto a much denser mesh.", "The resistivity that is given without an axis is the inverse of the conductivity's mean over directions, the mean free path is a mean too, and the plasma energy a root mean square.", "In our tests on 20 superconductors, λ in r²SCAN was typically 1.5 times the value inferred from experiment.", "The remaining notes are on the crystal's structure and ground state.", "A real form can lie above another if it is made at high pressure or temperature. DFT can also misrank two forms, as r²SCAN puts rutile above anatase, and hcp Co above bcc."], "caution": "Some of these results are doubtful; see the notes after them.", "structure": {"cell": {"a": 8.864, "c": 3.88}, "sites": [["Y", "1a", 0, 0, 0], ["Y", "2d", "1/3", "2/3", 0.5], ["Ni", "3f", 0.5, 0, 0], ["Ni", "6l", 0.1796, 0.3592, 0], ["Ga", "6k", 0.3159, 0, 0.5]], "relaxed_in": "r²SCAN", "starting_structure": "a measured one from the Crystallography Open Database"}, "values": {"resistivity_300K_microohm_cm": 22, "resistivity_by_axis_300K_microohm_cm": {"a": 81, "c": 9.0}, "resistivity_rise_300K_percent_per_K": 0.36, "resistivity_77K_microohm_cm": 3.7, "resistivity_of_8nm_wire_along_best_of_three_axes_300K_microohm_cm": 12, "current_weighted_mean_free_path_300K_nm": 7.0, "drude_lifetime_300K_fs": 14, "electronic_thermal_conductivity_by_wiedemann_franz_300K_W_per_m_K": 33, "plasma_energy_eV": 4.0, "plasma_energy_by_axis_eV": {"a": 2.1, "c": 6.3}, "root_mean_square_fermi_speed_1e6_m_per_s": 0.44, "states_of_both_spins_at_fermi_level_per_eV_per_atom": 0.46, "electron_phonon_coupling_lambda": 0.3, "transport_electron_phonon_coupling": 0.31, "phonon_energy_below_which_half_of_the_transport_coupling_lies_meV": 15, "phonon_energy_below_which_half_of_the_resistivity_at_77K_lies_meV": 13}, "ground_state": {"method": "r²SCAN", "program": "dft", "energy_above_hull_meV_per_atom": 14, "magnetic_order": "none"}, "notes_on_the_results": {"notes": ["In μΩ cm, the resistivity is 1207 times the transport coupling, λ_tr, over the square of the plasma energy in eV, times 0.96 for how fully 300 K excites the phonons, and times 0.99 for the rest: the current favours the states that scatter least, and the bands change within kT of the Fermi level. The rise with temperature and the value at 77 K are by Ziman's formula, which at 77 K lay 10 to 80% above the full Boltzmann equation in our tests.", "The wire is a square one along c, the best of three directions at right angles, whose walls scatter every electron diffusely. Wires in other directions may differ: in our two tests on cubic metals, they gave up to 7% more in NiAl, and about twice as much in ReO₃.", "The mean free path isn't scaled to the converged plasma energy, and its convergence with the mesh for the Fermi surface wasn't checked. With an eighth of the points on the mesh for the Fermi surface, the resistivity comes out within 1%, and the wire's differs by under 1%. The full mesh's density of states is within 3% of the converged one. The phonons' own mesh wasn't refined. At q = (0, 0, 0.5) and q = (0.5, 0, 0.5) in the reciprocal axes of the cell that is given, where a distortion would double the primitive cell, the phonons are merely interpolated, so an instability there could be missed.", "The remaining notes are on the crystal's structure and ground state.", "The crystal lies 14 meV per atom above another structure of this formula, one built by analogy with a form of TbNi₃Ga₂, in space group P-62m."]}, "run_times": {"this_property": ["r²SCAN single point (18 atoms, 54 k-points): 8 s on 4 vCPUs (Intel Xeon).", "r²SCAN single point (18 atoms, 468 k-points): 14 s on 16 vCPUs (Intel Xeon).", "r²SCAN relaxation (18 atoms, 250 k-points, 3 steps): 12 s on 16 vCPUs (AMD EPYC).", "r²SCAN DFPT electron–phonon coupling with its ground state, Boltzmann resistivity and Eliashberg equations (18 atoms, 324 k-points, 12-point q-mesh, 6,144-point fine k- and q-mesh): 28 min on 60 vCPUs (AMD EPYC).", "Together these used 28 vCPU-hours."]}}